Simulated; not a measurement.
{"material": "MgAg2In", "structure_type": "space group Fm-3m", "space_group": "Fm-3m (225)", "method": "Plane-wave PAW DFT, on a perfect, fully ordered crystal. r²SCAN, PBEsol and RPBE each relaxed it at 0 K within its space group, and searched its primitive cell for a lower electronic or magnetic state. Each keeps its own lattice. The main method is r²SCAN, whose lattice and moments any further method takes, with no such search. Spin–orbit coupling is left out unless it's named. Each film or square line is a flawless single crystal at 295 K, with the bulk's bands, and with walls that are assumed to scatter every electron diffusely. Grain boundaries, liners, surface states and confinement are left out, so the narrowest widths only show that model's limit. It's solved in the relaxation-time approximation, in which each state takes the transport time of the nearest patch of the Fermi surface in the bulk's full Boltzmann solution for scattering by phonons. A mean is over 192 evenly spread orientations, as for long grains in series.", "lab_check": "This model passed its lab check on elemental metals' films. With diffuse faces the main method differed from 16 measured rises in resistivity of thin single-crystal films, of 6 elemental metals and nearly all from one laboratory, by 39% on average (12 too low), where our limit for passing is 50%, and gave about half of the one magnet's. It differed from 12 less certain values by a factor of 1.5 on average. An earlier study of this model missed a stricter limit on more films. Lines are unchecked. No compound has a firm check.", "conventional_cell_by_method": {"r²SCAN": {"a_A": 6.6918}, "PBEsol": {"a_A": 6.6411}, "RPBE": {"a_A": 6.8604}}, "primitive_cell_in_r²SCAN": {"vectors_A": [[0.0, 3.3459, 3.3459], [3.3459, 0.0, 3.3459], [3.3459, 3.3459, 0.0]], "fractional_sites": [["Mg", 0.0, 0.0, 0.0], ["Ag", 0.25, 0.25, 0.25], ["Ag", 0.75, 0.75, 0.75], ["In", 0.5, 0.5, 0.5]]}, "doubts": ["Some of these results are doubtful; see the notes after them."], "largest_difference_from_a_fuller_solution_on_the_Cartesian_axes_at_5_to_20_nm_percent": {"r²SCAN": 0.9, "PBEsol": 1.3, "r²SCAN with spin–orbit coupling": 1.1}, "widths_nm": [2, 3, 4, 5, 7, 10, 15, 20, 30, 50], "mean_resistivity_uohm_cm": {"r²SCAN": {"bulk": 6.04, "film": [30.0, 23.1, 19.4, 17.0, 14.2, 11.9, 10.0, 9.05, 8.03, 7.2], "line": [64.0, 45.1, 35.5, 29.8, 23.1, 18.0, 14.0, 12.0, 9.94, 8.31]}, "PBEsol": {"bulk": 6.33, "film": [30.2, 23.3, 19.6, 17.2, 14.4, 12.2, 10.3, 9.33, 8.32, 7.49], "line": [63.1, 44.6, 35.3, 29.6, 23.1, 18.1, 14.2, 12.2, 10.2, 8.6]}, "r²SCAN with spin–orbit coupling": {"bulk": 6.25, "film": [30.4, 23.4, 19.7, 17.3, 14.4, 12.1, 10.3, 9.27, 8.24, 7.41], "line": [64.4, 45.4, 35.8, 30.0, 23.3, 18.2, 14.2, 12.2, 10.2, 8.53]}}, "least_and_most_of_the_orientations_tried_in_r²SCAN_uohm_cm": {"film": {"5 nm": [13.8, 19.6], "10 nm": [10.2, 13.2], "20 nm": [8.16, 9.67]}, "line": {"5 nm": [23.2, 33.0], "10 nm": [14.9, 19.5], "20 nm": [10.6, 12.6]}}, "by_top_face_in_r²SCAN_uohm_cm": {"(001), with the current along [110]": {"film": {"5 nm": 18.0, "10 nm": 12.8, "20 nm": 9.67}, "line": {"5 nm": 32.7, "10 nm": 19.3, "20 nm": 12.4}}, "(001), with the current at right angles to [110]": {"film": {"5 nm": 18.0, "10 nm": 12.8, "20 nm": 9.67}, "line": {"5 nm": 32.7, "10 nm": 19.2, "20 nm": 12.4}}, "(110), with the current along [1-10]": {"film": {"5 nm": 13.8, "10 nm": 10.2, "20 nm": 8.16}, "line": {"5 nm": 32.7, "10 nm": 19.2, "20 nm": 12.4}}, "(110), with the current at right angles to [1-10]": {"film": {"5 nm": 14.5, "10 nm": 10.8, "20 nm": 8.69}, "line": {"5 nm": 29.5, "10 nm": 18.1, "20 nm": 12.3}}, "(111), with the current along [10-1]": {"film": {"5 nm": 19.1, "10 nm": 12.8, "20 nm": 9.32}, "line": {"5 nm": 33.0, "10 nm": 19.5, "20 nm": 12.6}}, "(111), with the current at right angles to [10-1]": {"film": {"5 nm": 19.1, "10 nm": 12.8, "20 nm": 9.32}, "line": {"5 nm": 28.8, "10 nm": 17.5, "20 nm": 11.7}}}, "no_result": {"RPBE": "Its harmonic phonons have imaginary modes, of up to 0.62i meV, beside which the resistivity has no converged value. With any such modes left out, the bulk's mean came to 8.23 µΩ cm at 295 K, which may be far off."}, "mean_resistivity_of_a_10_nm_line": {"range_across_methods_as_percent_of_their_mean": 1.3, "over_copper's_in_the_same_functional": {"r²SCAN": 2.22, "PBEsol": 2.26, "r²SCAN with spin–orbit coupling": 2.25}}, "mean_resistivity_of_a_5_nm_line": {"range_across_methods_as_percent_of_their_mean": 1.3, "over_copper's_in_the_same_functional": {"r²SCAN": 2.05, "PBEsol": 2.06, "r²SCAN with spin–orbit coupling": 2.07}}, "notes_on_the_results": {"doubts": ["In RPBE the program warned that its phonons hadn't converged with their meshes.", "Its lattice has imaginary harmonic phonons at 295 K in RPBE, of up to 0.62i meV. Whether the real crystal keeps this structure wasn't calculated."]}, "run_times": ["r²SCAN relaxation of the crystal, with a search for lower electronic states, in the DFT code (4 atoms): 56 s on 32 vCPUs (AMD EPYC).", "PBEsol relaxation of the crystal, with a search for lower electronic states, in the DFT code (4 atoms): 35 s on 32 vCPUs (Intel Xeon).", "RPBE relaxation of the crystal, with a search for lower electronic states, in the DFT code (4 atoms): 24 s on 32 vCPUs (AMD EPYC).", "r²SCAN phonons and phonon-limited resistivity, in the DFT code (4 atoms): 333 s on 32 vCPUs (Intel Xeon).", "PBEsol phonons and phonon-limited resistivity, in the DFT code (4 atoms): 59 s on one H100.", "RPBE phonons and phonon-limited resistivity, in the DFT code (4 atoms): 38 s on one H100.", "r²SCAN with spin–orbit coupling phonons and phonon-limited resistivity, in the DFT code (4 atoms): 89 s on one H100."]}